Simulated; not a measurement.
{"material": "amorphous Ti₇₃Bi₂₇ oxide", "nominal_atomic_percent": {"Bi": 9.42, "O": 65.1, "Ti": 25.48}, "how_its_cells_were_made": "The learned potential PET-MAD-S 1.6 cooled 6 melts of about 102 atoms (starting temperature 3400 to 3800 K) at 75 to 83 K/ps, with its pressure corrected to DFT's, to 45% of their starting temperature, and then to 300 K in a few ps. VASP, in r²SCAN+rVV10 without spin, then relaxed each glass's atoms and volume at 0 K. Springs kept the hot anions from pairing. So fast a quench leaves more disorder than a real glass has, and the composition may really crystallise or unmix.", "cell": "Number 2 of 6. One cell's values scatter about the glass's.", "atoms_in_the_cell": {"Bi": 10, "O": 67, "Ti": 26}, "structure": {"method": "A learned potential's quench, last relaxed in r²SCAN+rVV10 by our DFT code.", "cubic_cell_side_angstrom": 10.846, "positions_angstrom": {"Bi": [[10.67, 7.52, 10.05], [5.35, 5.14, 0.26], [1.12, 1.0, 0.98], [9.89, 5.21, 6.33], [8.19, 10.57, 2.89], [6.84, 3.15, 8.59], [2.11, 2.92, 6.08], [3.58, 2.37, 9.14], [7.16, 4.28, 3.73], [7.31, 7.18, 8.13]], "O": [[9.42, 0.89, 1.37], [5.25, 2.72, 10.34], [1.35, 8.5, 0.61], [4.78, 1.63, 5.96], [5.67, 10.71, 10.7], [0.57, 1.61, 9.02], [9.48, 0.37, 7.26], [7.71, 6.56, 3.55], [3.15, 2.98, 4.17], [9.58, 10.79, 4.64], [6.15, 5.42, 8.49], [4.36, 9.82, 7.2], [5.61, 7.13, 6.64], [7.98, 6.28, 6.27], [1.06, 3.07, 0.33], [2.48, 8.34, 6.7], [0.75, 5.49, 10.23], [6.33, 9.16, 2.11], [0.81, 4.12, 4.95], [3.01, 5.69, 3.93], [6.89, 1.73, 1.51], [0.87, 9.83, 5.6], [9.88, 5.32, 3.91], [4.84, 10.32, 4.8], [3.54, 8.84, 1.76], [3.53, 3.94, 1.61], [4.59, 0.44, 2.54], [5.47, 2.79, 3.53], [7.41, 0.8, 5.77], [0.32, 1.63, 5.99], [0.58, 7.32, 3.02], [9.43, 3.48, 10.0], [0.98, 4.74, 2.35], [7.24, 4.01, 0.03], [5.69, 5.09, 2.4], [0.55, 6.79, 5.47], [2.91, 6.39, 0.84], [0.89, 4.16, 7.9], [2.5, 0.68, 4.7], [7.77, 9.16, 10.24], [3.24, 9.78, 9.97], [0.64, 1.92, 2.98], [2.33, 0.24, 7.33], [2.72, 7.41, 9.15], [0.77, 9.48, 8.4], [5.84, 1.04, 8.28], [0.9, 10.24, 2.77], [9.23, 2.64, 4.23], [2.94, 4.41, 9.72], [5.2, 7.65, 3.93], [2.86, 8.89, 4.05], [8.64, 3.24, 6.79], [3.13, 5.46, 7.06], [4.87, 3.57, 7.64], [8.01, 1.26, 9.83], [9.11, 8.73, 2.45], [9.18, 3.7, 1.73], [9.7, 6.37, 1.14], [7.24, 6.5, 0.5], [0.51, 6.8, 8.01], [5.57, 5.0, 5.11], [7.43, 8.91, 5.03], [5.12, 7.8, 10.59], [9.56, 8.52, 6.83], [3.26, 1.39, 0.41], [7.14, 9.82, 7.62], [8.97, 5.99, 9.31]], "Ti": [[10.42, 3.52, 3.1], [1.72, 8.65, 2.45], [9.04, 1.77, 5.87], [6.99, 10.7, 9.4], [2.06, 5.7, 8.53], [2.05, 4.82, 0.81], [5.07, 1.2, 0.9], [4.97, 5.31, 6.87], [8.49, 9.85, 6.28], [5.7, 0.2, 6.61], [3.27, 8.12, 10.84], [4.71, 9.2, 3.2], [0.29, 3.42, 9.53], [8.37, 2.19, 0.65], [4.35, 1.46, 4.17], [3.01, 9.87, 5.62], [1.24, 5.76, 4.0], [0.48, 0.36, 7.69], [4.14, 4.33, 3.29], [9.43, 7.0, 2.82], [8.7, 5.18, 0.06], [6.67, 8.27, 0.55], [0.59, 8.17, 6.64], [6.63, 7.27, 4.98], [2.81, 9.41, 8.3], [0.6, 0.39, 4.36]]}}, "density": {"method": "The volume that VASP's r²SCAN+rVV10 gave after the learned potential's quench.", "known_error": "It was 4% from the measured density (root mean square) in 45 oxide glasses and dense films.", "g_per_cm3": 5.73}, "thermal_conductivity": {"method": "Calculated by the harmonic theory of Allen and Feldman, in r²SCAN+rVV10 without spin, by our plane-wave PAW DFT code. That relaxed the cell's atoms again at its volume, to 0.003 eV/Å, and found its force constants by perturbation theory, at 500 eV and Γ. They were interpolated to 4×4×4 wavevectors, with the long-ranged forces of the Born charges. A mode's diffusivity sums its couplings to the others by the heat flux, and we gave that sum's delta function a Gaussian's standard deviation of 1.1 meV, which is four spacings of the lower half of the modes. The modes have Bose–Einstein statistics, and the structure is frozen at every temperature. Anharmonicity, the long free paths of sound waves, any electrons' heat and a film's interfaces are left out.", "known_error": "It usually reads low, and it failed its check on films. For about 55 bulk oxide glasses at room temperature, it gave a median 0.8 of the measured value, and 0.65 to 1.1 for eight in ten. About a quarter of those were measured as diffusivities, which we multiplied by our own heat capacities. For 19 oxide and nitride films the median was 0.8 too, but that range was 0.5 to 1.6, and it predicted the changes between one laboratory's films no better than assuming none. In–Zn and In–Ga–Zn oxides read 0.45 to 0.75, and no oxide of Hf or Zr could be checked. Other temperatures are nearly unchecked, and the cold values can be much lower still, as Si₃N₄'s was at 100 K.", "at_300_k_w_per_m_k": 0.947, "along_x_y_and_z_at_300_k_w_per_m_k": [0.908, 0.936, 0.997], "by_temperature_w_per_m_k": {"100 K": 0.417, "150 K": 0.618, "200 K": 0.767, "250 K": 0.872, "300 K": 0.947, "400 K": 1.04, "500 K": 1.09, "600 K": 1.13}}, "dielectric_response": {"method": "Perturbation theory in r²SCAN+rVV10 by our DFT code, on a shifted 2×2×2 mesh, with the ions' part from the harmonic modes at Γ. One soft mode can dominate that part in a cell.", "known_error": "These weren't themselves checked against measurements. In 356 oxide cells both constants were a median 2% above those of a method in VASP, whose static constant erred by about 25% against measured oxides. That one was 1.6 to 1.8 times too high for five of nine films with much La or Zr, and only 0.4 to 0.6 of the four highest measured constants, those of Nb₂O₅, SrTa₂O₆, LaLuO₃ and a bismuth borate.", "electronic_dielectric_constant": 5.81, "static_dielectric_constant": 42.7, "mean_born_charges_e": {"Bi": 4.66, "O": -2.79, "Ti": 5.38}}, "run_times": ["r²SCAN+rVV10 relaxation, perturbation theory with a field and Allen–Feldman sums in our DFT code (103 atoms): 603 s on 16 vCPUs (AMD EPYC)."]}